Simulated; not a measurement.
{"film": "amorphous In–Ga–Zn oxide (In:Ga:Zn = 3:1:1)", "defect": "one added H", "method": "Plane-wave PAW DFT in VASP 6.6.1, with the potentials In_d, Ga_d_GW, Zn, O and H, at 450 eV, in a periodic amorphous cell of about 72 metal atoms, made self-consistent at the one k-point (¼, ¼, ¼). Each run begins with a rough one in PBEsol, which in a charged cell gives a BRMIX warning, as it starts from neutral atoms. Every run is a single point at a structure that r²SCAN relaxed in our DFT code, in a cell that a learned potential had quenched. A defect's structure is a minimum from a search about one site. It needn't be the lowest there, nor its charge the stable one. The cell has one defect for about 100 O, and a uniform background cancels any charge. Its O are matched to the perfect film's by the least movement, which also names any vacant site, and a distance from the defect is from the nearest of that site and its H. The O K edge is the absorption of X-rays by one O's 1s electron, in the dipole approximation, as the mean of three polarisations. The cell is made self-consistent, without spin, with a whole 1s electron or half of one taken from that O and from the cell, in the meta-GGA r²SCAN or LAK. With that density held, the empty levels are found at four special k-points. A line's energy is its level, plus the cost in total energy of the whole hole in the same functional, plus one constant for each method, which puts crystalline ZnO's highest peak at 537.6 eV, the median of seven published spectra, which span 1.1 eV. Lines are Gaussians, 1 eV wide at half height, and there are no vibrations or excitations of a second electron. Everything is for 528 to 548 eV. The edge is where the cross-section first reaches 0.25 Mb, the mean energy is weighted by it, and a peak is a maximum that stands out by 3% of the highest. An initial-state shift is the depth of r²SCAN's 1s level with no hole, less the mean in the perfect cell. For that, the levels of the half of the atoms that lie furthest from the defect are aligned with the perfect cell's. The O is the hydroxyl's, or at a vacancy the one within 4 Å whose level the vacancy changes most, up or down. It's compared with the O at the same site of the perfect film. A film's spectrum would be the mean over all its O. The initial-state shifts aren't corrected for the charged defect's periodic images or background. In, Ga and Zn count as bonded to O within 2.65, 2.35 and 2.5 Å, and to H within 2.45, 2.2 and 2.25, and H to O within 1.3.", "film's_making": "The film is modelled by 8 cubic, periodic and stoichiometric cells of 168 atoms, with no surface and no hydrogen of their own. A learned potential cooled each from a melt, at 10 K/ps from 1,900 to 700 K, at no pressure. r²SCAN relaxed the cells to zero pressure, though a cube keeps a shear stress of about 1 GPa, and aged them: it put a vacancy (neutral, and +2) or a proton at each O, or a hydride beside each metal atom, relaxed, undid that and relaxed again, and kept any form that was over 0.04 eV lower with no O–O or metal–metal bond. A wider search can still find lower ones. A sputtered or ALD film isn't made so, and its structure may differ.", "known_errors": "At three sites in r²SCAN with a whole hole, a 3×3×3 mesh in place of the four k-points changed the cross-section by 1% on average, and moved the edge and peaks by at most 0.1 eV, though a faint peak can come or go. No larger cell was tried, and no second code has repeated a spectrum.", "lab_check": "Six measured peaks of crystalline β-Ga₂O₃, In₂O₃ and Mg(OH)₂ were compared with our nearest ones. On the scale that we had fixed beforehand, from the highest peaks of ZnO and MgO, r²SCAN's with a whole hole were 1.0 eV off on average, or 30% of the peaks' spacing, which misses our bar of 15%. That matched different peaks of MgO, so after seeing the spectra we set the scale here on ZnO alone. On it the miss is 0.5 eV (15%) with a whole hole in either functional, which is no fresh test. Half a hole does as well on the oxides, but gives no separate first peak in the hydroxide. The heights weren't checked, and we found no measured spectrum of a film like these or of a defect.", "series": "O K edges: added H atoms in amorphous In–Ga–Zn oxide (In:Ga:Zn = 3:1:1)", "cell": {"name": "cell 5, site 107", "atoms_with_no_defect": "In42 Ga14 Zn14 O98", "side_Å": 13.07, "film's_density_g/cm³": 6.27}, "charge": "+1", "hydrogen_is": "a hydroxyl", "atoms_within_4_Å_of_the_defect_or_described_below,_by_their_numbers_in_this_cell,_xyz_in_Å": "H 168: 0.00 0.00 0.00; O 104: -0.38 0.90 0.15; O 96: 0.59 -1.49 -0.90; Zn 68: 0.96 1.78 -1.08; O 90: 0.08 -0.87 2.25; In 13: -1.09 0.87 2.22; In 17: -0.15 -2.49 0.85; In 31: -2.55 0.37 -0.60; O 92: -2.08 -1.73 0.30; O 107: -1.50 0.28 -2.43; In 5: 0.38 -0.81 -2.91; Ga 48: 1.96 -0.94 2.24; O 108: 2.76 0.58 1.43; O 88: 1.69 0.86 -2.57; Ga 49: 2.32 -2.21 -1.04; O 165: 2.04 -2.50 1.19; O 83: -3.23 0.31 1.43; O 127: -0.25 3.26 -1.68; O 136: 2.26 3.09 -0.46; O 93: -2.84 2.43 -1.01; O 98: 0.44 1.86 3.39; In 12: 2.19 2.55 2.01; O 100: -1.47 3.23 1.79", "about_this_form": ["This form is a minimum in r²SCAN, but not in HSE06. Relaxing it in HSE06 in our DFT code led to another structure, with a move of 0.5 Å. All values here, HSE06's included, are at r²SCAN's structure.", "A wider search in r²SCAN has since found a lower form at this site and charge.", "The film doesn't go back once this defect is undone, so its changes include a lasting rearrangement."], "O": "atom 104", "is": "a hydroxyl's O", "neighbours_(and_how_many_O_each_metal_has)": "Zn at 2.02 Å (4 O), In at 2.19 Å (6 O), In at 2.35 Å (6 O); H at 0.990 Å", "from_the_defect_Å": 0.99, "in_the_perfect_film": "Zn at 1.97 Å (4 O), In at 2.10 Å (5 O), In at 2.20 Å (6 O)", "moved_from_there_Å": 0.35, "initial-state_shift_in_r²SCAN_eV": 1.28, "of_which_the_change_from_the_perfect_film_eV": 1.22, "absorption_in_the_perfect_film": {"cross-section_in_Mb_at_every_0.5_eV_from_528_eV": {"r²SCAN, whole hole": "0.00 0.00 0.00 0.00 0.01 0.03 0.11 0.28 0.56 0.85 0.98 0.97 1.01 0.95 0.70 0.55 0.57 0.62 0.67 0.72 0.73 0.72 0.68 0.56 0.47 0.41 0.35 0.31 0.29 0.30 0.31 0.30 0.27 0.25 0.26 0.30 0.32 0.36 0.41 0.44 0.44", "r²SCAN, half a hole": "0.00 0.00 0.00 0.01 0.02 0.08 0.19 0.35 0.58 0.78 0.85 0.95 1.15 1.18 0.88 0.69 0.67 0.73 0.83 0.89 0.92 0.95 0.90 0.77 0.64 0.53 0.44 0.39 0.38 0.39 0.38 0.34 0.28 0.28 0.31 0.34 0.37 0.41 0.46 0.48 0.45", "LAK, whole hole": "0.00 0.00 0.00 0.00 0.01 0.03 0.11 0.29 0.58 0.87 0.96 0.95 1.01 0.95 0.68 0.52 0.55 0.60 0.62 0.67 0.71 0.70 0.66 0.56 0.47 0.41 0.35 0.30 0.28 0.29 0.30 0.29 0.26 0.24 0.26 0.29 0.31 0.35 0.40 0.43 0.44"}, "peaks_in_eV_(and_Mb)": {"r²SCAN, whole hole": "534.1 (1.01), 537.9 (0.73)", "r²SCAN, half a hole": "534.3 (1.21), 538.5 (0.95)", "LAK, whole hole": "534.1 (1.02), 538.2 (0.71)"}, "edge_eV": {"r²SCAN, whole hole": 531.43, "r²SCAN, half a hole": 531.21, "LAK, whole hole": 531.41}, "mean_energy_eV": {"r²SCAN, whole hole": 538.04, "r²SCAN, half a hole": 538.15, "LAK, whole hole": 538.0}}, "absorption_with_the_defect": {"cross-section_in_Mb_at_every_0.5_eV_from_528_eV": {"r²SCAN, whole hole": "0.00 0.00 0.00 0.00 0.00 0.00 0.00 0.00 0.01 0.03 0.10 0.25 0.45 0.63 0.75 0.89 1.06 1.14 1.24 1.28 1.11 0.98 0.96 0.90 0.83 0.77 0.70 0.64 0.59 0.51 0.43 0.37 0.31 0.28 0.27 0.26 0.26 0.27 0.28 0.28 0.30", "r²SCAN, half a hole": "0.00 0.00 0.00 0.00 0.00 0.00 0.00 0.01 0.02 0.07 0.16 0.27 0.40 0.51 0.57 0.67 0.89 0.99 0.92 0.90 0.92 1.05 1.18 1.22 1.22 1.13 1.05 0.99 0.90 0.78 0.67 0.53 0.44 0.40 0.36 0.34 0.33 0.31 0.30 0.32 0.38", "LAK, whole hole": "0.00 0.00 0.00 0.00 0.00 0.00 0.00 0.00 0.01 0.03 0.08 0.21 0.41 0.61 0.74 0.89 1.08 1.18 1.24 1.29 1.11 0.95 0.91 0.85 0.79 0.75 0.70 0.64 0.58 0.52 0.44 0.38 0.32 0.28 0.27 0.26 0.25 0.26 0.28 0.28 0.29"}, "peaks_in_eV_(and_Mb)": {"r²SCAN, whole hole": "537.3 (1.29)", "r²SCAN, half a hole": "536.4 (0.99), 539.7 (1.24)", "LAK, whole hole": "537.3 (1.30)"}, "edge_eV": {"r²SCAN, whole hole": 533.5, "r²SCAN, half a hole": 533.41, "LAK, whole hole": 533.6}, "mean_energy_eV": {"r²SCAN, whole hole": 539.17, "r²SCAN, half a hole": 539.81, "LAK, whole hole": 539.19}}, "change_from_the_perfect_film_eV": {"edge": {"r²SCAN, whole hole": 2.07, "r²SCAN, half a hole": 2.19, "LAK, whole hole": 2.2}, "mean energy": {"r²SCAN, whole hole": 1.13, "r²SCAN, half a hole": 1.66, "LAK, whole hole": 1.19}}, "run_times": ["r²SCAN ground state, with core levels and field gradients, in VASP, 2 runs (168 to 169 atoms): 641 to 1,169 s each on 16 vCPUs (AMD EPYC).", "r²SCAN single point with a core hole, and its absorption at that density, in VASP, 2 runs (168 to 169 atoms): 2,482 to 3,214 s each on 16 vCPUs (AMD EPYC, Intel Xeon).", "r²SCAN single point with half a core hole, and its absorption at that density, in VASP, 2 runs (168 to 169 atoms): 2,006 to 2,968 s each on 16 vCPUs (AMD EPYC, Intel Xeon).", "LAK single point with a core hole, and its absorption at that density, in VASP, 2 runs (168 to 169 atoms): 2,562 to 2,583 s each on 16 vCPUs (AMD EPYC, Intel Xeon).", "LAK ground state, with core levels and field gradients, in VASP, 2 runs (168 to 169 atoms): 948 to 1,102 s each on 16 vCPUs (AMD EPYC)."]}